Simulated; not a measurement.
{"formula": "Na2BaCeF8", "space_group": "I-4m2", "property": "Bader charges", "method": {"name": "r²SCAN, with Bader's analysis of the density", "program": "our DFT code", "known_error": "In our tests on over 100 crystals, our DFT code's and VASP's mean charges of an element differed by 0.01 e in the median, and by about 0.3 e at most, in perchlorates, where our DFT code's match a calculation with all the electrons."}, "notes": ["A Bader charge is not an oxidation state: in a salt it's usually smaller, and in an alloy it also counts how the atoms share the space.", "Our own script averages the atoms' charges, and gives any maximum of the density on a bond between two like atoms of a non-metal or metalloid to those atoms.", "The remaining notes are on the crystal's structure and ground state.", "The gap of a halide in r²SCAN is typically 25 to 35% too narrow, by our tests."], "values": {"mean_charges_e": {"Na": 0.92, "Ba": 1.71, "Ce": 2.65, "F": -0.78}, "mean_basin_volumes_Å3": {"Na": 9.0, "Ba": 22.9, "Ce": 15.0, "F": 15.8}}, "structure": {"cell": {"a": 5.651, "c": 11.584}, "sites": [["Na", "2a", 0, 0, 0], ["Na", "2c", 0, 0.5, 0.25], ["Ba", "2b", 0, 0, 0.5], ["Ce", "2d", 0, 0.5, 0.75], ["F", "16j", 0.227, 0.2594, 0.8631]], "relaxed_in": "r²SCAN", "starting_structure": "a calculated one from the Alexandria database"}, "ground_state": {"method": "r²SCAN", "program": "our DFT code", "energy_above_hull_meV_per_atom": 28, "magnetic_order": "none"}, "run_times": {"this_property": ["Our DFT code, r²SCAN single point with Bader charges (12 atoms, 200 k-points): 21 s on 4 vCPUs (Intel Xeon)."]}}